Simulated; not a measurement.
{"fragment": "Ru(CH3C(CH)CHC(CH2)CH3)", "formula": "RuC7H10", "face": "Ru(0001)", "about": "Part of a network of reactions for the thermal atomic layer deposition of Ru on itself. The slab was cut from the crystal at rev-vdW-DF2's lattice (a = 2.711, c = 4.276 Å), and is 6.4 Å thick, with its lowest 50% of atoms held. In rev-vdW-DF2's tests of this slab with Cl, CO and an adatom, a finer k-mesh than the energies' moved an energy of adsorption by up to 0.01 eV (0.5%), a wider cell (where the site was the same) by 0.01 eV (0.6%), and more held layers by 0.07 eV (3.3%), where the percentages are of those energies' mean size.", "method": "Plane-wave PAW DFT. rev-vdW-DF2 made the structures and vibrations, from starts that learned potentials proposed, and r²SCAN+rVV10, optB88-vdW and RPBE are single points on those structures. optB88-vdW is close kin to rev-vdW-DF2, so their agreement shows little, and RPBE has no dispersion, so it binds large fragments too weakly. A star marks what is adsorbed. Each fragment is alone in its cell on a clean face, where a film that grows is crowded and rough. Energies are electronic, with no zero-point energy unless they say so. The slab is Ru64, with its lowest 32 atoms held, in a cell of 1.02 nm² by 25 Å, with a dipole correction. Its k-mesh is 2×2 shifted for structures and 3×3 shifted for energies, which are extrapolated from a Gaussian smearing of 0.2 eV. Each energy had a search for lower electronic states. rev-vdW-DF2's also tested for a magnet, and the other methods have spin only where it found one. Free molecules and solids were relaxed in rev-vdW-DF2 too, in cells and meshes of their own, and each method has one cutoff for them and the slab. Atoms count as bonded within 1.22 times the sum of their covalent radii plus 0.1 Å, and hollows of different stacking aren't told apart. Wavenumbers are with the slab held still, so by the reduced mass the stretch of a bond to one of its atoms is too low, by up to about half where that atom is much the lighter.", "search": "The learned potential PET-MAD relaxed 64 starts, which were made by docking it at random sites. It then tried 32 changes to the lowest. Another learned potential relaxed 96 more starts. DFT relaxed 6 of the proposed structures. Its state came from none of those searches' starts, but from a second search or a saddle's descent.", "known_errors": ["Against 9 binding energies of H, O and small molecules on Ru, Rh and Ir, derived from measurements, the mean absolute error was 0.33 eV (29% of the mean size) in rev-vdW-DF2, 0.49 (43%) in r²SCAN+rVV10, 0.33 (29%) in optB88-vdW and 0.29 (25%) in RPBE. In rev-vdW-DF2, all of them were too strong. RPBE's error is mostly that of NH₃ and two alkanes, which it binds too weakly or not at all. In rev-vdW-DF2, 7 differences between them of over 0.2 eV (0.61 on average) were 25% off, and 100% had the right sign. So rev-vdW-DF2 missed our pass mark (0.2 eV and 25%, with differences under 50% off and 85% right in sign). Trends between faces are barely tested. No measured case had a halogen, a precursor or a large ligand, or was on Mo or a compound.", "In all 26 whole reactions that were checked against tabulated enthalpies (of metal halides, carbonyls and RuO₄), all four methods put the way from the gaseous precursor to the film too far uphill, by a mean 1.6 to 1.9 eV a molecule (47% to 57% of the mean size). Their spread doesn't show this error, and how it's shared among the steps is unknown.", "A random 75 early fragments were searched again, about three times as hard and from another seed. In rev-vdW-DF2 that found a state over 0.1 eV lower (3% of a mean formation energy) in 6 of them, by at most 0.8 eV. The larger ones among them had had about 50 to 65 starts on PET-MAD, where later ones have 112."], "first_starts_that_became_something_else_on_PET-MAD": {"RuH(CH3C(CH)CHC(CH)CH3)*": 4, "Ru(CH3C(CH)CHC(CH)CH3)* + H*": 2, "Ru(CH3C(CH)CHCCH3)(CH)* + H*": 1, "RuH(CH3C(C)CHC(CH2)CH3)*": 1, "others": 1}, "formation_energy_eV": {"reaction": "Ru(solid) + 7 CH4(g) → Ru(CH3C(CH)CHC(CH2)CH3)* + 9 H2(g)", "rev-vdW-DF2": 5.89, "r²SCAN+rVV10": 6.43, "optB88-vdW": 5.89, "RPBE": 8.44, "range": "2.55 eV, 38% of their mean size (0.54 eV without RPBE)", "signs": "agree"}, "in_rev-vdW-DF2": {"bonded": "Ru to 3 Ru; C to 3 Ru; C to 1 Ru (×2)", "bonds_to_the_slab_Å": {"Ru1–Ru(s)": [2.3, 2.39, 2.65], "C2–Ru(s)": [2.05, 2.16, 2.27], "C4–Ru(s)": [2.26], "C9–Ru(s)": [2.21]}, "own_bonds_Å": {"C2–H3": 1.15, "C2–C4": 1.44, "C4–C5": 1.51, "C4–C9": 1.5, "Ru1–C11": 2.44, "C9–C11": 1.48, "Ru1–C12": 2.15, "C11–C12": 1.42, "C11–C15": 1.51}, "bader_charge_e": -0.52, "bader_charges_e": {"Ru1": 0.12, "C2": -0.42, "C4": -0.06, "C5": 0.02, "C9": -0.12, "C11": -0.05, "C12": -0.18, "C15": 0.02}, "work_function_eV": {"clean": 5.3, "with_it": 4.2}, "d_band_centre_of_the_bonded_atoms_when_clean_eV": -1.46, "largest_move_of_a_slab_atom_Å": 0.18, "wavenumbers_cm-1": "66 92 101 126 140 162 183 199 210 223 243 282 352 372 378 418 450 525 567 589 673 728 745 825 852 891 936 965 984 998 1010 1073 1182 1241 1257 1286 1339 1349 1354 1408 1417 1423 1426 1439 2441 2897 2901 2930 2967 2974 2983 3002 3014 3068", "poses_and_their_eV_above_it_on_the_structures_mesh": [["Ru to 3 Ru; C to 3 Ru; C to 1 Ru (×2)", 0.0], ["Ru to 3 Ru; C to 1 Ru (×4); C to 3 Ru; H to 1 Ru", 0.14], ["Ru to 3 Ru; C to 3 Ru; H to 1 Ru", 0.18], ["Ru to 3 Ru; C to 1 Ru (×4)", 0.23], ["Ru to 3 Ru; C to 3 Ru; H to 1 Ru; C to 1 Ru", 0.24], ["Ru to 3 Ru; C to 1 Ru (×3)", 0.29]], "structure_Å": "Ru1 0.00 0.00 1.75; C2 -2.70 -4.12 1.50; H3 -3.59 -4.67 1.96; C4 -1.46 -4.35 2.19; C5 -1.35 -5.42 3.25; H6 -0.34 -5.85 3.27; H7 -1.54 -4.99 4.25; H8 -2.07 -6.24 3.08; C9 -0.43 -3.26 2.25; H10 0.55 -3.66 2.54; C11 -0.70 -2.00 2.97; C12 0.38 -1.22 3.47; H13 0.18 -0.58 4.34; H14 1.40 -1.60 3.40; C15 -2.08 -1.72 3.50; H16 -2.30 -2.43 4.32; H17 -2.86 -1.86 2.73; H18 -2.17 -0.70 3.90; Ru(s) 1.45 -0.43 0.02; Ru(s) -0.08 2.05 0.07; Ru(s) -1.59 -0.43 0.01; Ru(s) -4.15 -5.09 0.05; Ru(s) -1.40 -5.07 0.06; Ru(s) -2.82 -2.69 0.03; Ru(s) -0.08 -2.71 0.13"}, "run_times": ["a search for a fragment's poses with the learned potential PET-MAD (82 atoms): 331 s on 16 vCPUs (AMD EPYC).", "relaxations with a learned potential, and not DFT (82 atoms): 23 s on one shared H100.", "rev-vdW-DF2 relaxation of a slab, 7 runs (64 to 82 atoms): 29 to 314 s each on 16 vCPUs (AMD EPYC, Intel Xeon).", "rev-vdW-DF2 single point on a slab, with a search for lower electronic states, 3 runs (64 to 82 atoms): 18 to 596 s each on 16 vCPUs (AMD EPYC, Intel Xeon).", "r²SCAN+rVV10 single point on a slab, with a search for lower electronic states, 2 runs (64 to 82 atoms): 115 to 243 s each on 16 vCPUs (AMD EPYC, Intel Xeon).", "optB88-vdW single point on a slab, with a search for lower electronic states, 2 runs (64 to 82 atoms): 35 to 125 s each on 16 vCPUs (AMD EPYC, Intel Xeon).", "RPBE single point on a slab, with a search for lower electronic states, 2 runs (64 to 82 atoms): 31 to 51 s each on 16 vCPUs (AMD EPYC).", "rev-vdW-DF2 force constants of an adsorbate by finite differences in the DFT code, 3 runs (82 atoms): 699 to 801 s each on 16 vCPUs (AMD EPYC, Intel Xeon)."]}